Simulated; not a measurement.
{"formula": "TlH5P2O8", "space_group": "C2/c", "property": "refractive index and optical absorption", "method": {"name": "r²SCAN by independent particles, moved to HSE06's gap, without excitons, local fields, phonons or spin–orbit coupling", "program": "dft", "known_error": "In our tests on 54 crystals with direct gaps over 1.2 eV, it missed the refractive index measured below the gap by 3% on average, while Abbe numbers were about a quarter too high, and absorption near the edge was often only half the measured."}, "notes": ["If p, d or f levels of Tl form a band edge, spin–orbit coupling mixes them, which can shrink the spread between polarisations.", "The onsets share the error of HSE06's gap. In our tests on 56 compounds of Tl, Pb or Bi, HSE06 without spin–orbit coupling missed the measured gap by 0.5 eV on average, and was usually too wide.", "The remaining notes are on the crystal's structure and ground state.", "The gap in r²SCAN is typically 20 to 30% too narrow, by our tests.", "With spin–orbit coupling a gap in r²SCAN is usually too narrow, so it needn't be nearer the real one than the gap without."], "caution": "Some of these results are doubtful; see the notes after them.", "structure": {"cell": {"a": 10.198, "b": 7.78, "c": 9.594, "beta": 102.09}, "sites": [["Tl", "4a", 0, 0, 0], ["H", "4e", 0, 0.3015, 0.25], ["H", "8f", 0.1598, 0.4578, 0.4806], ["H", "8f", 0.1812, 0.268, 0.8228], ["P", "8f", 0.1831, 0.4434, 0.1965], ["O", "8f", 0.0801, 0.2979, 0.1752], ["O", "8f", 0.1516, 0.4164, 0.5773], ["O", "8f", 0.1787, 0.1371, 0.8173], ["O", "8f", 0.1922, 0.4631, 0.8364]], "relaxed_in": "r²SCAN", "starting_structure": "a measured one from the Crystallography Open Database"}, "values": {"refractive_index_at_long_wavelengths": 1.61, "electronic_permittivity": 2.6, "refractive_index_at_589_nm": 1.63, "refractive_index_at_589_nm_by_polarisation": {"at 40° from a": 1.6, "along b": 1.64, "at 28° from c": 1.65}, "birefringence_at_long_wavelengths": 0.047, "birefringence_at_589_nm": 0.047, "abbe_number": 55, "onset_of_direct_absorption_at_1_per_μm_eV": 6.68, "onset_above_band_gap_eV": 0.03, "onset_of_direct_absorption_at_10_per_μm_eV": 6.91, "direct_absorption_at_589_nm_per_μm": 0, "efficiency_of_an_ideal_solar_cell_0.5_μm_thick_by_direct_absorption_percent": 0.0}, "ground_state": {"method": "r²SCAN", "program": "dft", "energy_above_hull_meV_per_atom": 0, "magnetic_order": "none"}, "notes_on_the_results": {"notes": ["Every transition is moved up by 0.87 eV, which makes the least direct gap 6.65 eV, as in HSE06. That is also its band gap.", "The transition across r²SCAN's least direct gap, at Γ, is allowed: its Kane energy 2|p|²/m is 1.12 eV, as a mean over polarisations.", "Some polarisation reaches 1 per μm at 6.65 eV, and at 6.86 eV all of them do, a spread of 0.22 eV. The first polarisation lies at 4° from c and the last along b, 90° apart.", "Up to 14 eV, the mean ε₂, smoothed, has peaks of 3.0 at 8.0 eV and 2.6 at 12.1 eV.", "Spin–orbit coupling, which is left out, narrows the least direct gap by 0.42 eV, and may move the onsets by as much."]}, "run_times": {"this_property": ["HSE06 single point with band energies (32 atoms, 16 k-points, bands at 4 k-points): 25 s on 16 vCPUs (AMD EPYC).", "r²SCAN single point with independent-particle optics, 2 runs (32 atoms, 48 k-points): 12 s (1 k-point for the optics, 61 empty bands) and 2.0 min (91 empty bands) on 16 vCPUs (AMD EPYC).", "Together these used 42 vCPU-minutes."]}}